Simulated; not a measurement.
{"formula": "Sr2NiIrO6", "space_group": "P2_1/c", "property": "electric field gradients and quadrupole couplings", "method": {"name": "r²SCAN+U (U = 2.4 eV on Ni)", "program": "our DFT code", "known_error": "These runs use our DFT code's usual PAW data, as the ground state did."}, "notes": ["The gradients are for atoms at rest. Vzz is the tensor's principal value of largest size. A coupling is the size of eQVzz/h, for the isotope's tabulated quadrupole moment Q (Stone, IAEA, INDC(NDS)-0833, 2021). A site's number counts its element's sites in the structure's order.", "Spin–orbit coupling is left out, which can move the gradients at and beside Ir. In our tests it moved some heavy elements' by next to nothing, and Bi's in Bi₂Se₃ by over half.", "The gradient at Ir depends on how its open d shell is filled, which spin–orbit coupling, left out here, can change. In our tests on four salts of Fe with nearly degenerate d orbitals, the splittings were mostly 1.6 to 3 times too large.", "The remaining notes are on the crystal's structure and ground state.", "With spin–orbit coupling a gap in r²SCAN+U is usually too narrow, so it needn't be nearer the real one than the gap without.", "The magnetic orders were compared without spin–orbit coupling, which is strong on Ir, and can change which is lowest.", "r²SCAN+U can choose the wrong magnetic order, or give one to a crystal that really has none."], "caution": "Some of these results are doubtful; see the notes after them.", "structure": {"cell": {"a": 5.58, "b": 5.548, "c": 9.641, "beta": 125.27}, "sites": [["Sr", "4e", 0.2525, 0.019, 0.7497], ["Ni", "2a", 0, 0, 0], ["Ir", "2d", 0.5, 0, 0.5], ["O", "4e", 0.2084, 0.0036, 0.2575], ["O", "4e", 0.2591, 0.7177, 0.0263], ["O", "4e", 0.3098, 0.2307, 0.0257]], "relaxed_in": "r²SCAN+U (U = 2.4 eV on Ni)", "starting_structure": "a calculated one from the Alexandria database"}, "values": {"sites": {"Sr": {"Vzz_1e21_V_per_m2": 3.47, "asymmetry": 0.98, "isotope": "87Sr", "quadrupole_coupling_size_MHz": 25.6, "highest_NQR_line_MHz": 3.91}, "Ni": {"Vzz_1e21_V_per_m2": 0.179, "asymmetry": 0.83, "isotope": "61Ni", "quadrupole_coupling_size_MHz": 0.7, "highest_NQR_line_MHz": 0.388}, "Ir": {"Vzz_1e21_V_per_m2": -1.31, "asymmetry": 0.32, "Vzz_axis": "at 57° to its shortest bond (to O)", "isotope": "191Ir", "quadrupole_coupling_size_MHz": 25.9, "highest_NQR_line_MHz": 13.1}, "O1": {"Vzz_1e21_V_per_m2": 9.58, "asymmetry": 0.09, "isotope": "17O", "quadrupole_coupling_size_MHz": 5.93, "highest_NQR_line_MHz": 1.78}, "O2": {"Vzz_1e21_V_per_m2": 9.67, "asymmetry": 0.07, "isotope": "17O", "quadrupole_coupling_size_MHz": 5.98, "highest_NQR_line_MHz": 1.79}, "O3": {"Vzz_1e21_V_per_m2": 9.86, "asymmetry": 0.04, "isotope": "17O", "quadrupole_coupling_size_MHz": 6.1, "highest_NQR_line_MHz": 1.83}}}, "ground_state": {"method": "r²SCAN+U", "program": "our DFT code", "energy_above_hull_meV_per_atom": 0, "magnetic_order": "antiferromagnetic"}, "notes_on_the_results": {"notes": ["By Löwdin's projections in our DFT code, Ir's d orbitals hold 6.57 electrons, and dxy + dx²−y² − (dxz + dyz)/2 − dz² is 0.00, with z along the axis of Vzz. These counts move charge from anions to cations, so they compare only between sites with like neighbours, and to about 0.03 electron. A positive imbalance makes Vzz more positive, but uneven p orbitals, which aren't counted, often outweigh it.", "The gradient at Ir is less sure than the known error says.", "The gradient at Ni is less sure than the known error says. In our repeats of gradients over 0.3 × 10²¹ V/m² that passed our other checks, our DFT code's and VASP's sizes differed by over a quarter at 17 of 48 sites of Ni, against 4% of the sites of most other elements.", "The gradients are those of the magnetic state, whose order, uneven filling of the orbitals or slight distortion can give a site a gradient or an asymmetry that the structure's symmetry forbids. Where it makes a site's atoms differ, the largest is given. Vzz runs from −3.16 to +3.47 at Sr and from +9.42 to +9.86 at O3. An NQR line leaves out the hyperfine field of that order, which would split it.", "Where the asymmetry is near 1, Vzz's sign and axis say little.", "The remaining notes are on the crystal's structure and ground state.", "In its magnetic order, a distortion shifts atoms by up to 0.02 Å, which is averaged out in the structure that is given.", "The ground state's band edges weren't searched for again with spin–orbit coupling, so its gap with that may be too wide.", "The crystal has moments on Ir, which has no U, and in our tests on such compounds the gap in r²SCAN+U was typically a third of HSE06's."]}, "run_times": {"this_property": ["Our DFT code, r²SCAN+U single point with electric field gradients (40 atoms, 96 k-points, spin-polarised): 3.1 min on 16 vCPUs (Intel Xeon).", "Our DFT code, r²SCAN+U single point (40 atoms, 96 k-points, spin-polarised): 3.9 min on 16 vCPUs (AMD EPYC).", "Together these used 1.9 vCPU-hours."]}}